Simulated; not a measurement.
{"subject": "Diffusion of one S adatom on Zn(0001)", "series": ["Adatoms on Zn(0001), in which the adatom changes", "S adatoms on metals' close-packed faces, in which the substrate's metal changes"], "substrate": "The cell has Zn₆₄ and one adatom, in 10.38 × 10.38 Å at 60°, and is 22.8 Å high. It was cut from the hcp crystal (a = 2.594 Å in r²SCAN+rVV10, and r²SCAN+rVV10's c/a of 1.881), with close-packed rows along x, and its lowest 32 atoms are held. The clean slab was relaxed in each semilocal method, also from one random shake, which found nothing lower by over 0.02 eV. No other reconstruction was tried, whatever the real face does.", "method": {"r²SCAN+rVV10": "Plane-wave PAW in the DFT code, with a cutoff of 450 eV (the middle of a smooth one), 3 × 3 k-points centred on Γ, Gaussian smearing of 0.15 eV extrapolated to zero, and a dipole correction. Sites and saddles were run without spin, unless a test of each found a lower magnetic state. Each site and saddle is converged to 0.03 eV/Å on DFT's own forces, and each saddle's DFT curvature along its path is negative or nearly zero, unless a doubt says otherwise. Forces had an SCF tolerance of 1e-6 eV an atom, which is looser than the default. Each energy had the default, and the program's search for lower electronic states.", "PBEsol": "Converged in the same way at its own lattice constant (+0.1%), with a cutoff of 420 eV. Its points began at r²SCAN+rVV10's, and it had no search of its own for other sites or paths.", "RPBE": "Converged in the same way at its own lattice constant (+3.2%), with a cutoff of 420 eV. Its points began at r²SCAN+rVV10's, and it had no search of its own for other sites or paths.", "search": "The learned potential PET-MAD-S v1.6.0, corrected to this case's 12 r²SCAN+rVV10 points, proposed the structures. From 6 unlike places it found 2 sites and traced 2 paths between sites. Exchange with the surface's atoms isn't covered. Every energy here is DFT's, but which sites a saddle joins, and the stability of each point in other directions, rest on that corrected potential.", "left_out": "The energies have no zero-point or thermal part, and no spin–orbit coupling. The cell is neutral, and the surface has no defects but those named."}, "known_errors": ["Against 87 measured barriers on flat faces, mostly of metals, r²SCAN+rVV10's median error is 26% (0.08 eV), more often too high than too low, which misses our mark of 20%. Between cases that share an adatom or a substrate and differ by over 0.1 eV, it has the right order in 169 of 186 pairs, with a mean error of 47% of the mean difference. The measurements have errors too, and those of different laboratories sometimes differ severalfold. On the 67 that all three have, the median errors are 25% in r²SCAN+rVV10, 26% in PBEsol and 19% in RPBE.", "Against 26 measured adsorption energies of metal atoms, nearly all on metals, r²SCAN+rVV10's median error is 26% (0.53 eV; always guessing the measured median gives 15%), and it binds too strongly in 21. That misses our mark of 10%.", "A harder search from other starts, begun on another potential, was made for 24 random cases of this sort. It changed none of 31 barriers by over 0.03 eV, and 2 more had a value in only one of the searches. Rearranged structures are only met by chance, and it met one over 0.1 eV below the usual search's lowest in 1 of those cases. In one its lowest site was 1.6 eV (20%) higher.", "In 15 random cases on flat metals, two more layers with a finer k-mesh and more vacuum changed barriers by a mean of 0.01 eV (2% of their mean size) and at most 0.03 eV, and adsorption energies by a mean of 0.04 eV (1% or less of their mean size) and at most 0.14 eV. In 1 case the larger cell gave no barrier. In one more the two cells' lowest sites were unlike structures, 2.8 eV apart.", "In 11 random cases on flat metals, a wider cell changed barriers by a mean of 0.01 eV (3% of their mean size) and at most 0.07 eV, and adsorption energies by a mean of 0.04 eV (1% of their mean size) and at most 0.11 eV. In one more the two cells' lowest sites were unlike structures, 1.1 eV apart."], "meanings": "An adsorption energy is from the clean slab and the free atom, and is negative where the atom binds. A barrier for hopping is the highest saddle on the lowest route that was found from the adatom's lowest site to a copy of it, less that site's energy. A structure counts as rearranged, and not as a site, if an atom of the slab has left its place, or if the adatom lies over 2 Å below where it would touch the slab from above (by covalent radii).", "energies_eV": {"barrier for hopping, in the easiest direction": {"r²SCAN+rVV10": 0.388, "PBEsol": 0.351, "RPBE": 0.304}, "adsorption energy": {"r²SCAN+rVV10": -4.005, "PBEsol": -4.247, "RPBE": -3.592}}, "agreement_between_methods": ["The barrier for hopping spans 0.084 eV among these 3 methods, or 24% of their mean size.", "The adsorption energy spans 0.655 eV among these 3 methods, or 17% of their mean size.", "They agree on the sign of each energy that more than one of them gives."], "rates_per_second": {"about": "At 25, 100, 250 and 400 °C, for crossing one copy of that saddle from the site that its barrier counts from, by transition-state theory with no tunnelling or recrossing. Every method takes r²SCAN+rVV10's prefactors, which treat the adatom alone, on a held slab, as a quantum harmonic oscillator. The prefactors haven't been checked against measurements, and an error of 0.1 eV in a barrier changes a rate 49-fold at 25 °C and 5.6-fold at 400 °C.", "hopping, in the easiest direction": {"prefactor": "7.0e12, 6.9e12, 6.8e12, 6.8e12 (from vibrations of 6.8, 6.8 and 8.6 THz at the site, and 7.0 and 8.6 THz across the saddle)", "r²SCAN+rVV10": "1.9e6, 4.0e7, 1.2e9, 8.4e9", "PBEsol": "8.2e6, 1.3e8, 2.8e9, 1.6e10", "RPBE": "5.1e7, 5.4e8, 8.0e9, 3.6e10", "fastest_over_slowest": "26, 14, 6.4, 4.3"}}, "routes_in_r²SCAN+rVV10": {"barrier for hopping, in the easiest direction": "Routes of this height span the whole plane. On the corrected potential one of them has 2 moves, of 1.5 and 1.5 Å, and advances by (-1.3, 2.2) Å."}, "sites_and_saddles_in_r²SCAN+rVV10": {"lowest site": {"place": "an hcp hollow (above an atom of the second layer)", "nearest_neighbours_A": "3 Zn at 2.28", "height_over_the_clean_slab's_outermost_atom_A": 1.96, "most_displaced_atom_of_the_slab": "Zn, by 0.52 Å", "adatom's_Bader_charge_e": -0.84, "adatom's_Hirshfeld_moment_muB": 0.0, "change_in_the_work_function_eV": 0.36, "atoms_around_the_adatom_A": "S 0.00 0.00 0.00; Zn 1.49 -0.86 -1.49; Zn -1.49 -0.86 -1.49; Zn 0.00 1.72 -1.50; Zn -2.61 1.51 -2.07; Zn 0.00 -3.01 -2.07; Zn 2.61 1.50 -2.07"}, "saddle of the hop": {"energy_over_the_lowest_site_eV": 0.388, "place": "a bridge", "nearest_neighbours_A": "2 Zn at 2.28, 1 Zn at 2.69", "height_over_the_clean_slab's_outermost_atom_A": 1.82, "most_displaced_atom_of_the_slab": "Zn, by 0.26 Å", "adatom's_Bader_charge_e": -0.85, "adatom's_Hirshfeld_moment_muB": 0.0, "change_in_the_work_function_eV": 0.46, "adatom's_rough_share_of_the_motion_along_the_path": 0.7, "atoms_around_the_adatom_A": "S 0.00 0.00 0.00; Zn 1.51 0.01 -1.71; Zn -1.51 0.01 -1.71; Zn 0.00 -2.19 -1.55; Zn 0.00 2.25 -1.64; Zn 2.63 -2.27 -1.89; Zn -2.63 -2.27 -1.89; Zn 2.62 2.29 -1.91; Zn -2.62 2.29 -1.91; Zn 0.00 0.76 -4.11"}, "other site 1": {"energy_over_the_lowest_site_eV": 0.076, "place": "an fcc hollow (above no atom of the second layer)", "nearest_neighbours_A": "3 Zn at 2.31", "height_over_the_clean_slab's_outermost_atom_A": 2.06, "most_displaced_atom_of_the_slab": "Zn, by 0.46 Å", "adatom's_Bader_charge_e": -0.85, "adatom's_Hirshfeld_moment_muB": 0.0, "change_in_the_work_function_eV": 0.53, "atoms_around_the_adatom_A": "S 0.00 0.00 0.00; Zn 1.42 0.82 -1.62; Zn 0.00 -1.64 -1.63; Zn -1.42 0.82 -1.63; Zn -2.62 -1.51 -2.15; Zn 0.00 3.03 -2.15; Zn 2.62 -1.51 -2.15"}}, "clean_surface": {"work_function_eV": {"r²SCAN+rVV10": 3.97, "PBEsol": 3.94, "RPBE": 3.68}, "top_layer's_d_band_centre_from_the_Fermi_level_eV": {"r²SCAN+rVV10": {"Zn": -7.55}}}, "free_atom": {"moment_muB": {"r²SCAN+rVV10": 2.0, "PBEsol": 2.0, "RPBE": 2.0}}, "run_times": ["r²SCAN+rVV10 relaxation of a bulk metal in the DFT code (2 atoms): 10 s on 8 vCPUs (AMD EPYC).", "r²SCAN+rVV10 relaxation of a clean slab (64 atoms): 138 s on 16 vCPUs (AMD EPYC).", "search for sites and paths on the learned potential PET-MAD-S v1.6.0 (65 atoms): 81 s on 8 vCPUs (AMD EPYC).", "r²SCAN+rVV10 single points that steer the search in the DFT code, 3 runs (65 atoms): 8 to 14 s each on one H100.", "search for sites and paths on the learned potential PET-MAD-S v1.6.0, corrected to the DFT points so far, 3 runs (65 atoms): 75 to 191 s each on 8 vCPUs (AMD EPYC, Intel Xeon).", "r²SCAN+rVV10 points that settle a minimum, and its search for lower states, in the DFT code, 2 runs (65 atoms): 24 to 28 s each on one H100.", "r²SCAN+rVV10 points that settle a saddle, and its search for lower states, in the DFT code (65 atoms): 30 s on one H100.", "r²SCAN+rVV10 single point of a clean slab, with the search for lower states, in the DFT code (64 atoms): 156 s on 16 vCPUs (AMD EPYC).", "r²SCAN+rVV10 states of a free atom in the DFT code (1 atoms): 236 s on 8 vCPUs (AMD EPYC).", "r²SCAN+rVV10 single points for the adatom's vibrations in the DFT code, 2 runs (65 atoms): 17 s each on one H100.", "PBEsol relaxation of a bulk metal in the DFT code (2 atoms): 8 s on 8 vCPUs (AMD EPYC).", "PBEsol relaxation of a clean slab, 2 runs (64 atoms): 14 to 156 s each on 16 vCPUs (AMD EPYC).", "PBEsol single point of a clean slab, with the search for lower states, in the DFT code (64 atoms): 84 s on 16 vCPUs (AMD EPYC).", "PBEsol states of a free atom in the DFT code (1 atoms): 37 s on 8 vCPUs (AMD EPYC).", "PBEsol points that settle a minimum, and its search for lower states, in the DFT code, 2 runs (65 atoms): 24 to 31 s each on one H100.", "PBEsol points that settle a saddle, and its search for lower states, in the DFT code (65 atoms): 29 s on one H100.", "RPBE relaxation of a bulk metal in the DFT code (2 atoms): 8 s on 8 vCPUs (AMD EPYC).", "RPBE relaxation of a clean slab, 2 runs (64 atoms): 20 to 102 s each on 16 vCPUs (AMD EPYC, Intel Xeon).", "RPBE single point of a clean slab, with the search for lower states, in the DFT code (64 atoms): 134 s on 16 vCPUs (Intel Xeon).", "RPBE states of a free atom in the DFT code (1 atoms): 31 s on 8 vCPUs (AMD EPYC).", "RPBE points that settle a minimum, and its search for lower states, in the DFT code, 2 runs (65 atoms): 27 to 32 s each on one H100.", "RPBE points that settle a saddle, and its search for lower states, in the DFT code (65 atoms): 29 s on one H100."]}